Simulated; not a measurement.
{"formula": "MgBe2Te3", "space_group": "Cc", "property": "point defect", "of": {"defect": "Be vacancy", "site": ["Be", "4a", 0.497, 0.2427, 0.9929]}, "method": {"name": "r²SCAN+rVV10 supercell at one k-point, searched from several starting structures in PBEsol, corrected for its size, and set against HSE06's band edges", "program": "VASP 6.6.1, with our DFT code for the band edges and the permittivity, and pydefect 0.10.1 for the correction", "known_error": "This sort of defect wasn't checked systematically, but donors' levels deeper than 0.1 eV were 0.4 eV from measured ones on average, and anion vacancies' 0.6 eV, and localised holes were up to 0.8 eV too deep; formation energies were 0.5 eV off for Schottky and Frenkel pairs, nearly all in halides, and a like calculation of neutral oxygen vacancies was 0.8 eV off."}, "notes": ["Charges from +2 to −2 were calculated, in a supercell of 48 atoms whose images lie 11.0 Å apart. There, at one mean-value k-point, away from Γ, VASP relaxed 38 defect structures with PBEsol, and then, with r²SCAN+rVV10, the best at each charge that the defect held. A relaxation stops, often at its first step in the second functional, once it is predicted to gain under 4 meV more in the first or 8 meV in the second, and that gain is counted. One that runs out of steps may have up to 50 meV left. The size correction (after Kumagai and Oba) uses a static permittivity of 8.2 to 8.3 by axis. Of two sites it is on the one that is lowest at a charge of −2, by 0.15 eV in PBEsol. Its other charges were started only there, and on another site its levels may differ.", "The remaining notes are on the crystal's structure and ground state.", "The gap in r²SCAN+rVV10 is typically 20 to 30% too narrow, by our tests.", "With spin–orbit coupling a gap in r²SCAN+rVV10 is usually too narrow, so it needn't be nearer the real one than the gap without."], "caution": "Some of these results are doubtful; see the notes after them.", "values": {"host_band_gap_eV": 2.76, "stable_charges": [0, -1, -2], "further_charges_may_be_stable": true, "transition_levels": [{"charges": "0/-1", "above_valence_band_eV": null, "below_conduction_band_eV": null}, {"charges": "-1/-2", "above_valence_band_eV": 1.2, "below_conduction_band_eV": 1.55, "kind": "hole localised at the defect"}], "formation_energy_with_fermi_level_at_valence_band_top_eV": {"0": null, "-1": 2.17, "-2": 3.37}, "formation_energy_with_fermi_level_in_mid_gap_eV": 0.61, "growth_for_these_energies": {"favours_the_defect": "most", "chemical_potentials_from_elements_at_0_K_eV": {"Be": -0.83}, "in_equilibrium_with": ["the phases into which the crystal would decompose, in its place", "solid BeTe from the Materials Project", "solid MgTe from the Materials Project", "solid MgTe₂ from the Materials Project"]}, "opposite_growth": {"chemical_potentials_from_elements_at_0_K_eV": {"Be": 0.0}, "in_equilibrium_with": ["the phases into which the crystal would decompose, in its place", "elemental Be"], "adds_to_formation_energy_eV": 0.84}, "unpaired_electrons": {"-1": 1, "-2": 0}}, "structure": {"cell": {"a": 7.219, "b": 12.614, "c": 7.152, "beta": 108.58}, "sites": [["Mg", "4a", 0, 0.0862, 0], ["Be", "4a", 0.0011, 0.4165, 0.9937], ["Be", "4a", 0.497, 0.2427, 0.9929], ["Te", "4a", 0.3554, 0.3986, 0.0976], ["Te", "4a", 0.3602, 0.233, 0.6262], ["Te", "4a", 0.4034, 0.08, 0.1295]], "relaxed_in": "r²SCAN+rVV10", "starting_structure": "a calculated one from the Alexandria database"}, "ground_state": {"method": "r²SCAN+rVV10", "program": "our DFT code", "energy_above_hull_meV_per_atom": 45, "magnetic_order": "none"}, "notes_on_the_results": {"notes": ["Aligned by the mean electrostatic potential, HSE06's valence-band top lies 0.28 eV below r²SCAN+rVV10's, and its conduction-band bottom 0.11 eV above r²SCAN+rVV10's, whose gap is 2.37 eV with the supercell's settings. These values leave out spin–orbit coupling, which narrows the ground state's gap by 0.26 eV. Unless it is said below, a deep level stays put while those edges move, so its depth changes by that edge's shift.", "The level (0/−1) isn't given: a further hole may well be held like the one before it, but this method can't show how deeply. At the level (−1/−2) the hole is localised on a single Te (one with 2 Be and 1 Mg neighbours). Its energy is taken from the orbital that it empties, in the distorted cell with that orbital filled, since r²SCAN would spread it out, and moves with the valence-band top from r²SCAN to HSE06. In our tests holes that spread this far over their neighbours came out 0.2 to 0.3 eV too deep in a cell of the usual size. It isn't known whether the defect can turn positive.", "At a charge of −2, its 4 nearest Te (at first 2.44 to 2.51 Å away) move by up to 0.1 Å outwards and 0.2 Å inwards. At a charge of −1 the defect has the localised hole. 47% of its orbital is on one Te, with 22% in all on three more Te nearby. The first Te's 2 bonds to Be, of 2.41 Å, lengthen by 0.06 Å, and its bond to Mg, of 2.71 Å, lengthens by 0.04 Å.", "These energies put the crystal 45 meV per atom above its competing phases of other formulas, so it is taken as level with them, which narrows the chemical potentials' range or fixes them.", "The following capture's numbers are only for information, and aren't settled, since the carrier is loosely trapped, and in GaN such a one's emission came out 0.8 eV too low. At a charge of −1 the defect can capture an electron from the conduction-band bottom, which frees 1.56 eV. The atoms then move, by 2.9 amu^½ Å in mass-weighted distance, and give 0.22 eV to phonons, so the emission peaks at 1.34 eV. Of that relaxation, 0.06 eV is the correction for the cell's size, mostly for the ions' polarisation beyond it. The motion and its forces are only those within the cell. By the forces that set off that motion, the phonons' mean energy is 36 meV, and so the Huang–Rhys factor is 6.0. That makes the band 0.21 eV wide at half its height in the cold, and 0.27 eV at 300 K. The two states' parabolas cross 2.0 eV up, which is the classical barrier to capture without light. Any error in HSE06's gap passes into these energies.", "At a charge of +2 at least one starting structure didn't settle, or rearranged the whole cell, and is left out. At a charge of 0 or above, the vacancy's holes can bond the anions around it in many ways. So further starting structures brought those anions together, or moved one towards the empty site. The most promising new structures, if any, were also relaxed in r²SCAN+rVV10, and count where it finds them clearly lower. A still lower one isn't ruled out.", "These further numbers aren't settled. States at a charge of +2, +1 and 0 aren't counted, since this method can't put a further, loosely held hole on the same footing as the trapped first one. If they are counted, then by r²SCAN+rVV10's own states, at +2, +1, 0, −1 and −2, without the trapped one, (+2/+1) lies 0.06 eV above the valence-band top, (+1/0) lies 0.08 eV above the valence-band top, (0/−2) lies 0.78 eV above the valence-band top and the metastable (0/−1) lies 0.79 eV above the valence-band top. A carrier in a wide orbital is counted from its band edge there, and moves with it from r²SCAN to HSE06. The energy of so spread a hole depends on the cell. At its one k-point, the perfect crystal's highest filled level lies 0.10 eV below the valence-band top.", "These numbers aren't settled, and are only for information. With the Fermi level at the valence-band top, the formation energy came out at 2.08 eV or less at a charge of 0. A bound isn't a run's energy, but that of the next charge with a weakly bound carrier added.", "With the Fermi level less than 1.07 eV below the conduction-band bottom its energy is below zero, so it would form until it had pushed the Fermi level back.", "HSE06 often makes so wide a gap too narrow, by a few tenths of an eV or, in the widest, by over 2 eV, so levels may lie further from one edge or both than is given, and one just inside the true gap may be missed. The edges' error also passes into the formation energies of charged states, and of those with a shallow or localised carrier."]}, "run_times": {"this_property": ["Our DFT code, r²SCAN single point, 2 runs (12 atoms): 15 s (36 k-points) and 30 s (135 k-points) on 4 vCPUs (AMD EPYC).", "Our DFT code, r²SCAN single point with band energies (12 atoms, 36 k-points, bands at 79 k-points): 15 s on 16 vCPUs (AMD EPYC).", "Our DFT code, r²SCAN single point with band energies, 2 runs (12 atoms, 36 k-points): 17 s (bands at 8 k-points) and 21 s (bands at 20 k-points) on 4 vCPUs (AMD EPYC).", "Our DFT code, HSE06 single point with band energies (12 atoms, 36 k-points, bands at 1 k-point): 4.2 min on 16 vCPUs (Intel Xeon).", "Our DFT code, r²SCAN single point with band energies (12 atoms, 4×4×4 k-mesh, bands at 4 k-points): 16 s on 4 vCPUs (Intel Xeon 6975P-C).", "Our DFT code, r²SCAN DFPT Γ-point phonons, permittivity and Born charges with their ground state (12 atoms, 60 k-points, further k-points of its own for the field's response): 6.7 min on 4 vCPUs (Intel Xeon Platinum 8488C).", "pydefect, finite-size charge corrections, 36 runs: 1 to 3 s each on 4 vCPUs (AMD EPYC), summing to 71 s.", "Its runs, timed or not, include those on the perfect crystal, and any on an element, but not those behind its hull of competing phases."]}}